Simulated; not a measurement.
{"material": "amorphous ZrO₂", "defect": "As in place of Zr", "method": "These results are calculated by density functional theory, in the hybrid HSE06 unless a key names another functional. The film is modelled by 6 periodic cells, with no surface, which were chosen from 12 for a low energy and a wide gap. First the learned potential PET-MAD-S 1.6 quenched them from the melt at about 70 K/ps, with springs to keep hot anions from pairing. r²SCAN then aged each by keeping whichever of over 100 local disturbances lowered it, and r²SCAN+rVV10 relaxed it to zero stress. Plain r²SCAN then relaxed its atoms once more. Each site is a random Zr atom of a cell. The film only relaxes about the defect, and isn't melted or annealed with it, so an impurity that was there during growth may be bonded otherwise. Our plane-wave PAW DFT code relaxed each charge at fixed volume and spin, first in r²SCAN (500 eV) from distorted starts and from the neighbouring charges' structures, and then in HSE06 (450 eV) from the best of those, at Γ. Spin–orbit coupling and zero-point motion are left out. Charged cells have Kumagai and Oba's correction, and vertical levels that of Gake et al., both in our own code, with the film's dielectric constants from perturbation theory in r²SCAN, at Γ in one to three of its cells.", "known_error": "In our tests, mostly on vacancies, H and main-group guests in oxides and nitrides, a site's thermodynamic level in HSE06 moved by 0.05 eV in VASP at the same structures (root mean square), by 0.2 in a cell four times as large, and by 0.2 with 60% more starts, which moved a mean of six sites by 0.1. Most hardly moved, and a few by 1 eV or more. Those starts moved HSE06's vertical levels by 0.4 eV, and formation energies in both HSE06 and r²SCAN by 0.2, apart from two sites in Si₃N₄. Where we compared them, HSE06's gaps of such cells lay from about 1.5 eV under measured ones (SiO₂ and AlN) to about 1 over (Nb₂O₅), so whether a level near an edge is in a real film's gap isn't settled.", "check_against_measurements": "In HSE06, eleven vertical levels in amorphous oxides were 0.9 eV from measured absorption, photoemission and detrapping energies (root mean square), which misses our bar of 0.6, though an absorption also has the attraction that these leave out. The error in a change was 1.2 eV, against 2.1 for predicting none. HSE06's thermodynamic levels in two silicate glasses failed against redox potentials in melts: under 80% of pairs were in order, and changes were worse than predicting none. A melt compensates each charge and these cells don't, and the errors follow the defect's charge, by about 1 eV for each unit.", "definitions": "A level is the Fermi level at which two relaxed charges are equal in energy, whatever barrier lies between them. A vertical level keeps the atoms of its first charge, and has no attraction between electron and hole. Each method's edges are its own highest filled and lowest empty levels of the same cell with nothing added. They can be tail states, and they and the film's own traps can lie on the miscoordinated atoms that a fast quench leaves. U is the level at which a charge gains an electron less that at which it loses one. It is given only at sites where every carrier is on or beside the defect, and the spin on the As changes in both steps with no bond between anions made or broken, so its mean needn't be the difference of the mean levels. A carrier counts as spread if under about half of it lies in a sphere of 15 atoms' volume. So small a cell can't hold a shallow, hydrogen-like state. A state with no unpaired electron is spin-restricted. Each method has its own state of each charge, which is the lowest that it found, except that one with a spread carrier has to be 0.7 eV lower to count, and one with a carrier trapped elsewhere 0.5 eV. Charges that weren't tried can be lower, as the film itself can trap further carriers. A bond is any contact within 0.45 Å of the covalent radii's sum that no third atom bridges at over 80°. Formation energies have the Fermi level at the method's own valence edge, and exchange atoms with black As and ω-Zr. They leave out what the glass itself gained, where undoing the defect shows a gain. If the As held all the change, its formal valence would be the charge plus 4. An atom's spin or share is that in its Voronoi cell.", "charges_tried": ["+1", "0", "−1"], "site": "2 of 6", "place_angstrom": [2.2, 3.52, 9.95], "bonds_of_the_Zr_that_was_there_in_r2scan": "O at 1.93, O at 2.10, O at 2.13, O at 2.16, O at 2.23, O at 2.32 Å", "the_host_cells_atoms_by_number_of_bonds_in_r2scan": {"O": {"2": 3, "3": 43, "4": 26}, "Zr": {"5": 1, "6": 15, "7": 16, "8": 4}}, "structure_before_relaxing_made_from_the_r2scan_host": {"lattice_angstrom": [[10.861, 0.151, -0.11], [0.15, 10.76, 0.045], [-0.113, 0.045, 11.464]], "positions_angstrom": {"O1": [0.73, 4.31, 7.29], "O2": [6.19, 6.11, 2.67], "O3": [8.78, 1.59, 7.95], "O4": [4.35, 8.71, 2.46], "O5": [4.2, 3.57, 3.59], "O6": [9.13, 3.8, 9.23], "O7": [7.6, 9.47, 9.8], "O8": [1.07, 7.69, 3.89], "O9": [5.86, 8.81, 6.15], "O10": [7.68, 1.45, 10.52], "O11": [7.83, 4.8, 4.19], "O12": [6.76, 4.52, 10.33], "O13": [4.13, 9.44, 11.27], "O14": [4.54, 1.29, 11.32], "O15": [1.92, 7.58, 10.97], "O16": [0.41, 2.26, 9.18], "O17": [2.06, 2.89, 0.31], "O18": [6.11, 3.83, 1.19], "O19": [1.89, 5.22, 5.14], "O20": [6.24, 3.5, 5.52], "O21": [0.19, 0.56, 0.43], "O22": [4.6, 7.07, 7.99], "O23": [7.41, 7.14, 4.8], "O24": [0.77, 10.2, 3.79], "O25": [3.66, 10.44, 4.67], "O26": [0.07, 10.2, 6.84], "O27": [3.08, 10.4, 7.68], "O28": [3.69, 4.33, 6.91], "O29": [3.76, 1.9, 5.94], "O30": [10.2, -0.07, 9.42], "O31": [2.92, 2.02, 8.66], "O32": [1.68, 2.32, 4.25], "O33": [6.6, 6.89, 9.81], "O34": [0.8, 1.76, 6.66], "O35": [5.22, 6.02, 5.3], "O36": [10.17, 5.62, 4.28], "O37": [10.24, 1.79, 2.98], "O38": [8.07, 9.63, 7.39], "O39": [2.84, 6.3, 2.16], "O40": [9.06, 10.29, 1.9], "O41": [8.75, 6.04, 10.92], "O42": [6.71, 9.46, 3.83], "O43": [2.85, 5.44, 9.22], "O44": [2.15, 10.86, 10.16], "O45": [7.63, 2.49, 3.04], "O46": [9.8, 7.99, 6.16], "O47": [0.65, 5.04, 10.47], "O48": [8.58, 4.92, 1.79], "O49": [0.96, 8.74, 9.03], "O50": [7.55, 6.92, 7.42], "O51": [1.6, 6.89, 7.17], "O52": [6.26, 4.65, 7.89], "O53": [5.37, 1.07, 2.92], "O54": [9.03, 4.99, 6.86], "O55": [10.57, 6.73, 1.85], "O56": [10.1, 6.87, 8.51], "O57": [10.09, 3.06, 0.39], "O58": [6.09, 0.96, 6.67], "O59": [9.24, 8.35, 3.64], "O60": [0.41, 4.04, 2.4], "O61": [6.71, 10.44, 1.16], "O62": [7.72, 7.58, 1.28], "O63": [10.16, 8.82, 0.2], "O64": [8.83, 10.87, 4.72], "O65": [4.8, 6.33, 11.43], "O66": [9.67, 2.81, 5.3], "O67": [4.3, 3.73, 10.22], "O68": [3.55, 7.81, 4.91], "O69": [1.77, 8.99, 1.58], "O70": [2.76, 0.76, 2.15], "O71": [5.67, 1.89, 8.96], "O72": [5.43, 10.08, 8.53], "Zr73": [6.92, 5.76, 0.53], "Zr74": [5.48, 7.71, 4.08], "Zr75": [2.1, 3.29, 6.04], "Zr76": [3.45, 6.35, 6.39], "Zr77": [9.7, 1.86, 10.3], "Zr78": [5.98, 2.73, 10.94], "Zr79": [10.01, 8.99, 7.95], "Zr80": [4.66, 10.47, 6.44], "Zr81": [8.51, 6.56, 3.11], "Zr82": [-0.11, 6.03, 6.3], "Zr83": [7.44, 0.43, 2.96], "Zr84": [0.94, 1.93, 1.68], "Zr85": [8.24, 5.58, 8.99], "Zr86": [4.92, 5.52, 9.45], "Zr87": [8.14, 9.26, 0.3], "Zr88": [8.09, 9.03, 5.37], "Zr89": [9.41, 3.56, 3.41], "Zr90": [4.7, 10.61, 1.38], "Zr91": [6.38, 8.25, 8.31], "Zr92": [7.22, 0.53, 8.55], "Zr93": [1.25, 6.65, 9.27], "Zr94": [5.25, 2.88, 7.09], "Zr95": [7.05, 5.39, 6.02], "Zr96": [2.51, 9.1, 3.61], "Zr97": [10.63, 8.91, 2.32], "Zr98": [10.33, 5.08, 0.46], "Zr99": [10.6, 0.93, 4.9], "Zr100": [3.9, 0.38, 9.58], "Zr101": [9.94, 3.18, 7.4], "Zr102": [0.9, 9.53, 11.03], "Zr103": [3.56, 7.54, 0.77], "Zr104": [1.12, 0.43, 8.23], "Zr105": [6.09, 3.96, 3.24], "Zr106": [1.28, 5.77, 3.23], "Zr107": [3.61, 1.68, 3.81], "As108": [2.2, 3.52, 9.95]}}, "gap_in_hse06_ev": 5.35, "gap_in_r2scan_ev": 4.2, "levels": [{"charges": "+1/0", "above_valence_edge_in_hse06_ev": 3.53, "below_conduction_edge_in_hse06_ev": 1.82, "above_valence_edge_in_r2scan_ev": 2.6}, {"charges": "0/−1", "above_valence_edge_in_hse06_ev": 2.19, "below_conduction_edge_in_hse06_ev": 3.16, "above_valence_edge_in_r2scan_ev": 1.47}, {"charges": "+1/−1", "above_valence_edge_in_hse06_ev": 2.86, "below_conduction_edge_in_hse06_ev": 2.49, "above_valence_edge_in_r2scan_ev": 2.04}], "vertical_levels": [{"from_charge": "0", "to_charge": "+1", "above_valence_edge_in_hse06_ev": 1.14, "below_conduction_edge_in_hse06_ev": 4.21}, {"from_charge": "0", "to_charge": "−1", "above_valence_edge_in_hse06_ev": 3.99, "below_conduction_edge_in_hse06_ev": 1.36}, {"from_charge": "−1", "to_charge": "0", "above_valence_edge_in_hse06_ev": 1.02, "below_conduction_edge_in_hse06_ev": 4.33}], "u_by_charge_in_hse06_ev": {"0": -1.34}, "states_in_hse06": [{"charge": "+1", "unpaired_electrons": 0, "lowest_of_the_charges_tried_at_fermi_levels": "below 2.86 eV", "formation_energy_in_r2scan_ev": 5.67, "correction_included_in_hse06_ev": -0.01, "bonds_of_the_added_As": "O at 1.65, O at 1.68, O at 1.70, O at 1.74 Å", "unpaired_electrons_tried_in_either_method": [0], "starts": {"HSE06": 1, "r²SCAN": 7}, "largest_force_ev_per_angstrom": 0.042, "relaxed_positions_of_atoms_that_moved_over_0.15_angstrom": {"O1": [0.64, 4.24, 7.15], "O3": [8.62, 1.62, 7.83], "O5": [4.36, 3.56, 3.54], "O7": [7.87, 9.29, 9.65], "O9": [5.62, 8.77, 6.21], "O15": [2.08, 7.71, 10.82], "O16": [0.22, 2.06, 8.95], "O17": [2.05, 3.05, 0.02], "O18": [6.25, 3.78, 1.18], "O22": [4.46, 7.0, 8.08], "O26": [-0.21, 10.19, 6.89], "O27": [3.09, 10.61, 7.75], "O31": [2.95, 2.3, 8.95], "O32": [1.82, 2.56, 4.2], "O34": [0.88, 1.63, 6.54], "O37": [10.4, 1.81, 2.96], "O38": [7.92, 9.66, 7.28], "O43": [2.72, 5.07, 9.42], "O47": [0.51, 5.44, 10.68], "O49": [0.8, 8.71, 9.0], "O51": [1.61, 6.74, 7.26], "O67": [4.4, 3.81, 10.53], "O70": [2.78, 0.94, 2.07], "Zr78": [6.14, 2.66, 10.95], "Zr79": [9.72, 8.91, 8.18], "Zr104": [0.93, 0.29, 8.16], "As108": [2.78, 3.49, 10.13]}}, {"charge": "0", "unpaired_electrons": 1, "carriers": "on or beside the defect", "formation_energy_in_r2scan_ev": 8.27, "bonds_of_the_added_As": "O at 1.72, O at 1.76, O at 1.76, O at 2.20 Å", "atoms_with_most_spin": [{"atom": "As108", "spin": 0.38}, {"atom": "O43", "spin": 0.2, "from_the_added_atom_angstrom": 2.2, "bonds": "Zr at 2.02, Zr at 2.06, As at 2.20 Å"}, {"atom": "O17", "spin": 0.17, "from_the_added_atom_angstrom": 1.7, "bonds": "As at 1.72, Zr at 2.10 Å"}, {"atom": "O31", "spin": 0.13, "from_the_added_atom_angstrom": 1.8, "bonds": "As at 1.76, Zr at 2.19, Zr at 2.77 Å"}], "unpaired_electrons_tried_in_either_method": [1], "starts": {"HSE06": 2, "r²SCAN": 12}, "largest_force_ev_per_angstrom": 0.015, "relaxed_positions_of_atoms_that_moved_over_0.15_angstrom": {"O1": [0.66, 4.26, 7.16], "O5": [4.34, 3.54, 3.54], "O15": [2.02, 7.72, 10.9], "O16": [0.25, 2.09, 8.99], "O17": [2.23, 2.81, 0.15], "O27": [3.09, 10.55, 7.73], "O31": [2.98, 2.14, 8.93], "O32": [1.82, 2.53, 4.2], "O37": [10.38, 1.81, 2.98], "O47": [0.59, 5.38, 10.66], "O67": [4.31, 3.8, 10.37], "As108": [2.61, 3.43, 10.07]}}, {"charge": "−1", "unpaired_electrons": 0, "carriers": "on or beside the defect", "lowest_of_the_charges_tried_at_fermi_levels": "above 2.86 eV", "formation_energy_in_r2scan_ev": 9.74, "correction_included_in_hse06_ev": 0.16, "bonds_of_the_added_As": "O at 1.76, O at 1.81, O at 1.86 Å", "unpaired_electrons_tried_in_either_method": [0, 2], "starts": {"HSE06": 1, "r²SCAN": 17}, "largest_force_ev_per_angstrom": 0.031, "relaxed_positions_of_atoms_that_moved_over_0.15_angstrom": {"O15": [2.03, 7.71, 10.91], "O16": [0.27, 2.09, 9.01], "O17": [2.23, 2.66, 0.11], "O22": [4.78, 7.2, 7.92], "O31": [2.98, 1.95, 8.94], "O32": [1.79, 2.47, 4.22], "O43": [3.02, 5.87, 8.84], "O47": [0.66, 5.44, 10.72], "O57": [10.23, 3.09, 0.3], "Zr76": [3.4, 6.35, 6.58], "Zr84": [0.98, 1.99, 1.55], "Zr100": [3.86, 0.22, 9.68], "As108": [2.46, 3.35, 9.97]}}]}